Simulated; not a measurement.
{"formula": "NaBH4", "space_group": "P4_2/nmc", "property": "the elastic constants, and the bulk, shear and Young's moduli", "method": {"name": "small strains, starting from the crystal as relaxed in vdW-DF3-opt2", "program": "VASP 6.6.1", "run_in": "vdW-DF3-opt2", "as_run": ["VASP strained the relaxed crystal, in vdW-DF3-opt2."], "by_quantity": ["elastic constant C₁₁, elastic constant C₁₂, elastic constant C₁₃, elastic constant C₃₃, elastic constant C₄₄, elastic constant C₆₆: vdW-DF3-opt2; in the model cell's axes, which needn't be the real crystal's"], "in_general": "The cell is strained slightly along each independent direction, its atoms are relaxed, and the elastic constants are read from the stresses, in the ground state's own method and magnetic order. The moduli are Hill's means for a dense polycrystal at 0 K. They say how a perfect crystal gives at first, and nothing of when it yields or breaks. Our DFT code, VASP or ABINIT gives the forces and stresses, and our own scripts fit the constants to them. Outside our DFT code they also relax the atoms, and they correct VASP's stress for its cutoff.", "caveats": ["At room temperature it is cubic, with its BH₄ ions oriented at random. This is the ordered tetragonal form that it takes when cold."]}, "notes": ["VASP strained the relaxed crystal, in vdW-DF3-opt2."], "values": {"bulk_modulus_in_GPa": 22, "shear_modulus_in_GPa": 12, "Young's_modulus_in_GPa": 31}, "structure": {"origin_choice": 2, "cell": {"a": 4.276, "c": 5.785}, "sites": [["Na", "2a", 0.75, 0.25, 0.75], ["B", "2b", 0.75, 0.25, 0.25], ["H", "8g", 0.25, 0.5149, 0.6284]], "relaxed_in": "vdW-DF3-opt2", "starting_structure": "a calculated one from the Materials Project"}, "notes_on_the_results": {"notes": ["Elastic constants in GPa (atoms relaxed under strains of about 1%, x along a and y in the plane of a and b): C₁₁ = 44.3, C₁₂ = 9.1, C₁₃ = 11.7, C₃₃ = 49.3, C₄₄ = 9.5, C₆₆ = 9.4.", "A polycrystal, by Hill's mean: bulk modulus 22.5 GPa, shear modulus 12.1 GPa, Young's modulus 30.9 GPa, Poisson's ratio 0.27."]}, "run_times": {"this_calculation": ["The learned potential PET-OMat, finite-difference Hessian to precondition DFT's relaxation, 5 runs (12 atoms): 10 to 11 s each on 4 vCPUs (AMD EPYC), summing to 52 s.", "VASP, vdW-DF3-opt2 relaxation in a fixed cell for the elastic constants, 5 runs (12 atoms, 245 k-points): from 23 s (1 step) to 76 s (3 steps) on 16 vCPUs, summing to 4.4 min.", "Together these used 74 vCPU-minutes."]}}